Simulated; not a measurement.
{"formula": "BaCu6Ge2", "space_group": "P4/mmm", "property": "orbital make-up of the electronic states", "method": {"name": "r²SCAN, with Löwdin's projections of the states", "program": "our DFT code", "known_error": "In our tests on 61 crystals, our DFT code and VASP agreed within 0.05 eV on a centre and 1 point on a share nine times in ten, but another choice of orbitals often changes a share by 10 to 60% of itself, and typically moves a centre by 0.1 eV, or by 0.3 for an early metal's d and 0.7 for a metal's p."}, "notes": ["Our DFT code projects the states on free atoms' orbitals, made orthogonal by Löwdin's method, and our own script averages over energy, so counts and shares are approximate.", "A shell's centre is the mean energy of the middle 80% of its filled states, over all its element's atoms, and its marks are the means around their 10% and 90% points. Its count includes its share of the bonds, so a formally empty shell has one too.", "Energies are from the Fermi level, and states are counted down to −12 eV, or −17 for Ba 5p, Ge 4s and Ge 4p. A shell may have gaps between its marks, so its centre is a mean and needn't be a level. Weight in a distant band can pull a mark far out, and the centre too.", "Densities of states are of both spins, and are converged to about 5%, except beside narrow peaks and in dips. Those at the Fermi level are averaged over about 0.1 eV, so beside a steep edge they take in its tail.", "The rest of the states lies in shells that aren't named, such as most elements' outer s, or in no orbital, as between the atoms. Most metals' empty p shells aren't projected on, so their neighbours' counts and shares take in part of that weight.", "The empty d shell of Ba is projected on for the shares, and not for the counts.", "The d shell of Ba is wide enough to take in part of the neighbours' states, so its weight at the Fermi level can be too high.", "These states are calculated without spin–orbit coupling, which would split Ba 5p."], "values": {"filled_shells": {"Ba 5p": {"electrons_per_atom": 6.0, "centre_eV": -13.65, "lower_mark_eV": -14.0, "upper_mark_eV": -13.0}, "Cu 3d": {"electrons_per_atom": 9.8, "centre_eV": -3.04, "lower_mark_eV": -4.4, "upper_mark_eV": -1.9}, "Ge 4s": {"electrons_per_atom": 1.7, "centre_eV": -8.43, "lower_mark_eV": -10.0, "upper_mark_eV": -3.1}, "Ge 4p": {"electrons_per_atom": 3.6, "centre_eV": -2.59, "lower_mark_eV": -5.7, "upper_mark_eV": -0.4}}, "states_at_the_fermi_level_per_eV_per_atom": 0.38, "mean_states_per_eV_per_atom_in_ranges_from_the_fermi_level": {"−1.5 to 0 eV": 0.46, "−0.3 to 0 eV": 0.42, "0 to 0.3 eV": 0.35, "0 to 1.5 eV": 0.32}, "shares_at_the_fermi_level_percent": {"Ge 4p": 39, "Cu 3d": 23, "Ba 5d": 11, "Ge 4s": 2, "the rest": 26}, "states_at_the_fermi_level_per_eV_per_atom_of_its_element": {"Ba 5d": 0.36, "Cu 3d": 0.13, "Ge 4s": 0.038, "Ge 4p": 0.66}}, "structure": {"cell": {"a": 4.147, "c": 8.926}, "sites": [["Ba", "1a", 0, 0, 0], ["Cu", "1b", 0, 0, 0.5], ["Cu", "1d", 0.5, 0.5, 0.5], ["Cu", "4i", 0, 0.5, 0.3454], ["Ge", "2h", 0.5, 0.5, 0.2086]], "relaxed_in": "r²SCAN", "starting_structure": "a calculated one from the Alexandria database"}, "ground_state": {"method": "r²SCAN", "program": "our DFT code", "energy_above_hull_meV_per_atom": 68, "magnetic_order": "none"}, "notes_on_the_results": {"notes": ["Within 1.5 eV of the Fermi level the density of states, per eV and atom and averaged over about 0.1 eV, is highest (0.55) at −0.95 eV. Within 1.5 eV of the Fermi level it is lowest (0.29) at +0.55 eV."]}, "run_times": {"this_property": ["Our DFT code, r²SCAN single point with density of states, 2 runs (9 atoms, 324 k-points, 2,048-point k-mesh for the density of states): 18 to 25 s each on 16 vCPUs (AMD EPYC).", "Of these, the runs added for the analysis of the shells (methods run: r²SCAN) used 4.8 vCPU-minutes.", "Of these, the runs added for the analysis of the Fermi level (methods run: r²SCAN) used 6.7 vCPU-minutes.", "A calculation may also rest on runs that weren't added for it."]}}